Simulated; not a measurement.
{"formula": "SrPt2SbAs", "space_group": "P4/nmm", "property": "electric field gradients and quadrupole couplings", "method": {"name": "r²SCAN", "program": "dft", "known_error": "In our tests on 74 crystals, 83 quadrupole couplings of various elements lay typically 10% from the measured ones, and within 25% four times in five, though small ones can be far off."}, "notes": ["The gradients are for atoms at rest. Vzz is the tensor's principal value of largest size. A coupling is the size of eQVzz/h, for the isotope's tabulated quadrupole moment Q (Stone, IAEA, INDC(NDS)-0833, 2021). A site's number counts its element's sites in the structure's order.", "Spin–orbit coupling is left out, which can move the gradients at and beside Pt and Sb. In our tests it moved some heavy elements' by next to nothing, and Bi's in Bi₂Se₃ by over half."], "caution": "Some of these results are doubtful; see the notes after them.", "values": {"sites": {"Sr": {"Vzz_1e21_V_per_m2": -1.01, "asymmetry": 0.0, "isotope": "87Sr", "quadrupole_coupling_size_MHz": 7.45, "highest_NQR_line_MHz": 1.24}, "Pt1": {"Vzz_1e21_V_per_m2": null}, "Pt2": {"Vzz_1e21_V_per_m2": null}, "Sb": {"Vzz_1e21_V_per_m2": 2.55, "asymmetry": 0.0, "isotope": "121Sb", "quadrupole_coupling_size_MHz": 33.5, "highest_NQR_line_MHz": 10.0}, "As": {"Vzz_1e21_V_per_m2": -7.32, "asymmetry": 0.0, "Vzz_axis": "along c", "isotope": "75As", "quadrupole_coupling_size_MHz": 55.0, "highest_NQR_line_MHz": 27.5}}}, "structure": {"origin_choice": 2, "cell": {"a": 4.609, "c": 10.217}, "sites": [["Sr", "2c", 0.25, 0.25, 0.261], ["Pt", "2a", 0.75, 0.25, 0], ["Pt", "2c", 0.25, 0.25, 0.6052], ["Sb", "2c", 0.25, 0.25, 0.865], ["As", "2b", 0.75, 0.25, 0.5]], "relaxed_in": "r²SCAN", "starting_structure": "a calculated one from the Open Quantum Materials Database"}, "ground_state": {"method": "r²SCAN", "program": "dft", "energy_above_hull_meV_per_atom": 14, "magnetic_order": "none"}, "notes_on_the_results": {"notes": ["In 10²¹ V/m², Vzz comes out as −4.66 (asymmetry 0.00) at Pt1 and +1.0 (asymmetry 0.00) at Pt2. That isn't given as a value, since it's what is left of large parts that cancel, on which our codes have disagreed.", "By Löwdin's projections, As's p orbital along the axis of Vzz holds 1.27 electrons, and the two across it 1.12 each on average. These counts move charge from anions to cations, so they compare only between sites with like neighbours, and to about 0.03 electron. In our tests an imbalance of under 0.2 electron followed the gradient poorly.", "At Sr and Sb, a coarser mesh of k-points may change the gradient by up to a quarter, or by 0.04 × 10²¹ V/m² where it is small."]}, "run_times": {"this_property": ["r²SCAN single point with electric field gradients, 2 runs (10 atoms): 10 s (968 k-points) and 20 s (1,800 k-points) on 16 vCPUs (AMD EPYC).", "r²SCAN single point (10 atoms, 432 k-points): 33 s on 4 vCPUs (AMD EPYC).", "Together these used 10 vCPU-minutes."]}}